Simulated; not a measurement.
{"formula": "Fe3B", "space_group": "Pnma", "property": "core-level shift in X-ray photoemission", "of": {"line": "Fe 2p", "reference": "LaFePO, in space group 129"}, "method": {"name": "r²SCAN without spin–orbit coupling, with a core electron lifted to the Fermi level on one atom in a supercell of 64 atoms, and the valence electrons relaxed (ΔSCF). Our own script subtracts the reference crystal's result", "program": "VASP 6.6.1", "known_error": "Our only tests on magnets were ten lines of Fe, Co, Ni, NiO, Co₃Sn₂S₂, CuBi₂O₄ and VN (to which r²SCAN gives moments), of which divalent Cu's lay 1.5 eV below the measured one, and the others from 0.7 below to 0.4 above, while in ionic oxides without moments most lines were about 1 eV too high."}, "notes": ["The sites of Fe are numbered as the structure lists them, and a value without a site is the mean over its atoms.", "A positive shift is a higher binding energy than the reference's. The initial-state part is from the level's depth in the ground state, and the screening part is positive where the hole is screened less well than in the reference. Satellites, vibrations and surfaces are left out.", "The level's depth is from the crystal's own cell, and the screening part from two runs of the supercell with the same settings, with the hole and without. There the hole's atom is a species of its own, and the others may have softer PAW files.", "The reference was calculated at its structure as relaxed in r²SCAN.", "The remaining notes are on the crystal's structure and ground state.", "r²SCAN puts the magnetic metals Cr, Fe and Co too low in energy beside many of their compounds, so one that has been made can seem unstable, most of all where that element is among its competing phases.", "r²SCAN can give a metal moments that are too large, or that the real one lacks, and can choose the wrong order."], "values": {"binding_energy_from_the_fermi_level_eV": 707.49, "binding_energy_shift_eV": 0.69, "initial_state_part_eV": 0.52, "screening_part_eV": 0.17, "binding_energy_from_the_fermi_level_by_site_eV": {"Fe1": 707.61, "Fe2": 707.43}, "binding_energy_shift_by_site_eV": {"Fe1": 0.81, "Fe2": 0.63}, "initial_state_part_by_site_eV": {"Fe1": 0.65, "Fe2": 0.45}, "screening_part_by_site_eV": {"Fe1": 0.16, "Fe2": 0.18}, "counted_from": "the Fermi level", "reference_counted_from": "the Fermi level"}, "structure": {"cell": {"a": 5.491, "b": 6.702, "c": 4.322}, "sites": [["Fe", "4c", 0.0196, 0.25, 0.1088], ["Fe", "8d", 0.1761, 0.0552, 0.6459], ["B", "4c", 0.386, 0.25, 0.9209]], "relaxed_in": "r²SCAN", "starting_structure": "a calculated one from the Materials Project"}, "ground_state": {"method": "r²SCAN", "program": "our DFT code", "energy_above_hull_meV_per_atom": 21, "magnetic_order": "ferromagnetic"}, "notes_on_the_results": {"notes": ["The spins were started in the crystal's ferromagnetic order. The reference, LaFePO, is calculated with no moments allowed, so any shift includes what the moments themselves do. The calculated moment on Fe, if it is real, would split the line into a multiplet. That is left out, since the level is averaged over both spins, so a spectrum's tallest peak may lie elsewhere. The hole changes its atom's valence moment from 2.7 to 1.8 μB at Fe1 and from 2.4 to 1.6 μB at Fe2. A real line then has satellites, and this is the energy of its best screened part."]}, "run_times": {"this_property": ["VASP, r²SCAN ground state with its core levels, 2 runs: 13 min (8 atoms, 648 k-points) and 17 min (16 atoms, 560 k-points, spin-polarised) on 16 vCPUs (AMD EPYC).", "VASP, r²SCAN ΔSCF core-level binding energy from a ground state and a core-hole run, 3 runs (64 atoms): from 51 min (3×3×3 k-mesh) to 93 min (45 k-points, spin-polarised) on 16 vCPUs, summing to 3.5 h.", "Together these used 63 vCPU-hours.", "Its runs, timed or not, include those on its reference."]}}